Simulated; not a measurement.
{"formula": "ZrVF6", "space_group": "Fm-3m", "property": "electronic permittivity and Born charges", "method": {"name": "HSE06 perturbation theory, with the ions held, on the structure from r²SCAN+U (U = 1 eV on V), in its magnetic order and averaged over that order's domains", "program": "dft", "known_error": "In our tests of HSE06 on 15 magnetic insulators, beside four in which it gave no value or didn't finish, the electronic permittivity was typically 6% from the measured one, and no crystal's mean error was much over 10%, except in two compounds of Eu, whose values were 20 and 51% too high."}, "notes": ["The indices and the reflectance, at normal incidence, hold well below the gap and above the vibrations, and the polarisability is by Clausius and Mossotti's relation.", "Tensors have x along a and y in the plane of a and b, and a Born tensor is that of the atom at its site's listed position, with a row for each direction of the field.", "The structure's stability wasn't tested in HSE06.", "The remaining notes are on the crystal's structure and ground state.", "In our tests on five chlorides and bromides, the gap in r²SCAN with a U was up to 1.5 eV too narrow. We have tested no fluoride, whose gap may be several eV too narrow.", "r²SCAN+U can choose the wrong magnetic order, or give one to a crystal that really has none."], "structure": {"cell": {"a": 8.162}, "sites": [["Zr", "4a", 0, 0, 0], ["V", "4b", 0.5, 0.5, 0.5], ["F", "24e", 0.2467, 0, 0]], "relaxed_in": "r²SCAN+U (U = 1 eV on V)", "starting_structure": "a measured one from the Crystallography Open Database"}, "values": {"electronic_permittivity": 2.19, "refractive_index": 1.48, "principal_refractive_indices": [1.481, 1.481, 1.481], "birefringence": 0.0, "reflectance_below_the_gap": 0.038, "electronic_polarisability_Å3_per_formula_unit": 9.24, "electronic_permittivity_tensor": [[2.19, 0, 0], [0, 2.19, 0], [0, 0, 2.19]], "born_charges_e": [{"site": "Zr", "mean": 4.85}, {"site": "V", "mean": 2.24}, {"site": "F", "mean": -1.18, "tensor": [[-2.39, 0, 0], [0, -0.58, 0], [0, 0, -0.58]]}]}, "ground_state": {"method": "r²SCAN+U", "program": "dft", "energy_above_hull_meV_per_atom": 2, "magnetic_order": "antiferromagnetic"}, "run_times": {"this_property": ["HSE06 single point (16 atoms, 3×3×3 k-mesh, spin-polarised): 16 s on 16 vCPUs (AMD EPYC).", "HSE06 DFPT permittivity and Born charges with their ground state (16 atoms, 3×3×3 k-mesh, spin-polarised): 4.7 min on 32 vCPUs (AMD EPYC).", "Together these used 2.6 vCPU-hours."]}}